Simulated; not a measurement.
{"formula": "Na3Ga(PO4)2", "space_group": "P-1", "property": "spin–orbit splittings at the band edges", "method": {"name": "r²SCAN with spin–orbit coupling", "program": "dft", "known_error": "In our tests on 11 semiconductors with no atom heavier than tellurium, r²SCAN's split-off energies were typically 5% under the measured ones (in Carrier and Wei, arXiv:cond-mat/0403409), while its gaps are usually too narrow, and its spin splittings have had only one test against measurement (Sakano et al., arXiv:1205.3005)."}, "notes": ["The bands, and so the gap, were made self-consistent with spin–orbit coupling, with no atom moved.", "The crystal has an inversion, which with time reversal keeps every level twofold, so no band's spins are split.", "Coordinates of k are in the reciprocal axes of the conventional cell.", "The remaining notes are on the crystal's structure and ground state.", "The gap in r²SCAN is typically 20 to 30% too narrow, by our tests."], "structure": {"cell": {"a": 8.79, "b": 8.865, "c": 9.233, "alpha": 89.29, "beta": 70.77, "gamma": 87.86}, "sites": [["Na", "2i", 0.0575, 0.076, 0.3219], ["Na", "2i", 0.073, 0.6624, 0.3872], ["Na", "2i", 0.1016, 0.2035, 0.9117], ["Na", "2i", 0.3078, 0.4103, 0.5709], ["Na", "2i", 0.3397, 0.7482, 0.6148], ["Na", "2i", 0.3517, 0.2622, 0.1852], ["Ga", "2i", 0.2518, 0.5797, 0.0125], ["Ga", "2i", 0.4759, 0.0785, 0.7472], ["P", "2i", 0.0315, 0.6007, 0.7897], ["P", "2i", 0.2798, 0.0975, 0.5139], ["P", "2i", 0.2863, 0.9101, 0.0496], ["P", "2i", 0.4668, 0.5755, 0.2353], ["O", "2i", 0.0353, 0.5578, 0.1442], ["O", "2i", 0.0996, 0.2772, 0.1542], ["O", "2i", 0.102, 0.5847, 0.6154], ["O", "2i", 0.1124, 0.8834, 0.1428], ["O", "2i", 0.1793, 0.2197, 0.4656], ["O", "2i", 0.1747, 0.6356, 0.8464], ["O", "2i", 0.2032, 0.9451, 0.5371], ["O", "2i", 0.2971, 0.0201, 0.9142], ["O", "2i", 0.3103, 0.157, 0.6599], ["O", "2i", 0.3176, 0.5305, 0.1943], ["O", "2i", 0.374, 0.7582, 0.9815], ["O", "2i", 0.3704, 0.986, 0.1512], ["O", "2i", 0.3806, 0.4123, 0.9093], ["O", "2i", 0.4272, 0.7338, 0.3113], ["O", "2i", 0.4521, 0.0864, 0.3862], ["O", "2i", 0.4965, 0.4605, 0.3464]], "relaxed_in": "r²SCAN", "starting_structure": "a measured one from the Crystallography Open Database"}, "values": {"r²SCAN_gap_without_the_coupling_eV": 5.04, "r²SCAN_gap_with_the_coupling_eV": 5.04, "valence_top_at": "near k = (0.5, 0, 0.33)", "conduction_bottom_at": "Γ", "valence_spin_splitting_meV": 0, "valence_spin_splitting_coefficient_α_eV_Å": 0, "conduction_spin_splitting_meV": 0, "conduction_spin_splitting_coefficient_α_eV_Å": 0}, "ground_state": {"method": "r²SCAN", "program": "dft", "energy_above_hull_meV_per_atom": 0, "magnetic_order": "none"}, "notes_on_the_results": {"notes": ["Without the coupling, neither edge is a threefold level that lies clear of the other bands, so no split-off energy is given."]}, "run_times": {"this_property": ["r²SCAN+SOC single point with band energies (56 atoms, 3×3×3 k-mesh, with a search for the band edges over many further k-points): 67 s on 16 vCPUs (AMD EPYC)."]}}